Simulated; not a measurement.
{"formula": "KAgMoBr6", "space_group": "C2/c", "property": "magnetic ground state among collinear orders", "method": {"name": "r²SCAN+U+rVV10 (U = 2.7 eV on Mo)", "program": "dft", "known_error": "On oxides and halides with a U in our tests, it told rightly whether a magnet has a net moment or is an antiferromagnet in 158 of 184, missed measured ordered moments by 0.3 μB on average, and gave an order to 10 of 11 that really have none. Its competing phases and elements may have used any of our builds. Put on one zero, their energies agreed within 0.13 meV per atom in nine of ten, but about one magnetic run in fifty ended in another state."}, "notes": ["The moments are spins alone, and a site's is that within a sphere whose radius is about 0.4 of its atom's shortest bond. That holds only a third to three quarters of a 4d or 5d ion's spin.", "A label such as Br3 counts that element's sites, in the structure's order."], "caution": "Some of these results are doubtful; see the notes after them.", "structure": {"cell": {"a": 7.112, "b": 11.626, "c": 14.016, "beta": 92.12}, "sites": [["K", "4a", 0, 0, 0], ["Ag", "4e", 0, 0.3239, 0.25], ["Mo", "4e", 0, 0.6598, 0.25], ["Br", "8f", 0.1287, 0.4911, 0.3614], ["Br", "8f", 0.1595, 0.1961, 0.8672], ["Br", "8f", 0.1936, 0.1666, 0.3481]], "relaxed_in": "r²SCAN+U+rVV10 (U = 2.7 eV on Mo)", "starting_structure": "a calculated one from the Alexandria database"}, "values": {"magnetic_order": "antiferromagnetic", "kind_of_order_is_decided_in_this_method": true, "net_moment_μB_per_formula_unit": 0.0, "site_moments_μB": {"Ag": [0.3, -0.3], "Mo": [2.24, -2.24], "Br3": [0.12, -0.12], "Br1": [0.11, -0.11]}, "list_of_orders_from_another_structure_or_filling": [{"order": "parallel spins on Mo with Ag opposed", "energy_meV_per_magnetic_atom": 0}, {"order": "spins opposed in none of the Mo–Mo pairs at 6.94 Å and half at 7.96 Å", "energy_meV_per_magnetic_atom": 2.2}, {"order": "spins opposed in none of the Mo–Mo pairs at 6.94 Å and all at 7.96 Å", "energy_meV_per_magnetic_atom": 3.9}, {"order": "the ground state's order (spins opposed in 2/3 of the Mo–Mo pairs at 6.94 Å and 1/3 at 7.96 Å)", "energy_meV_per_magnetic_atom": 36}]}, "ground_state": {"method": "r²SCAN+U+rVV10", "program": "dft", "energy_above_hull_meV_per_atom": 59}, "notes_on_the_results": {"notes": ["By their coarse meshes of k-points, the list's energies can be several meV off.", "The runs in the list of orders had another structure, spin state or filling of the orbitals than the ground state, so their energies don't measure the coupling of its spins.", "The crystal's relaxation began in space group P-31c with 18 atoms in the primitive cell, and didn't keep that symmetry.", "Spins are opposed in all of the Mo–Mo pairs at 6.81 Å and in none at 7.11 Å. The spins form alternating (1 0 −1) layers, 3.2 Å apart.", "This is the lowest state found from nine collinear starts. The list's distances and energies, per Mo, are from rougher runs with fewer k-points, on the structure to which parallel spins first relaxed. With the two compared states relaxed and with the full k-points, this state lies 4.4 meV per Mo below the state whose large Mo spins are parallel. The list leaves out further states, from +37 up.", "This order ends lower than in the list, after a relaxation that strains the crystal by up to 3.9% and shifts atoms by up to 0.24 Å.", "Parallel spins gain 74 meV per Mo on leaving the crystal's symmetry, under which the electrons share a degenerate level's orbitals equally. That comes from filling some of those orbitals rather than others, together with the distortion, and mostly from the filling if the atoms hardly move. The comparison of the orders allows for it.", "The electrons with a U may settle in several states, and this is the lowest that a search found in this cell.", "The gap in r²SCAN+U+rVV10 may be too narrow, but a U on Mo or W can also open a gap in a crystal that is really a metal."]}}